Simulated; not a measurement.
{"formula": "Sr3SnAs4", "space_group": "Pnma", "property": "point defect", "of": {"defect": "Sn vacancy"}, "method": {"name": "HSE06 supercell at one k-point, with the atoms held where r²SCAN+rVV10 left them after a search in PBEsol, and corrected for its size", "program": "VASP 6.6.1, with our DFT code for the band gap and the permittivities, and pydefect 0.10.1 for the correction"}, "notes": ["Charges from +2 to −2 were calculated, in a supercell of 64 atoms whose images lie 13.1 Å apart. There, at one mean-value k-point, away from Γ, VASP relaxed 18 defect structures with PBEsol, and then, with r²SCAN+rVV10, the best at each charge that the defect held. A relaxation stops, often at its first step in the second functional, once it is predicted to gain under 4 meV more in the first or 8 meV in the second, and that gain is counted. One that runs out of steps may have up to 50 meV left. The size correction (after Kumagai and Oba) uses a static permittivity of 19 to 29 by axis.", "VASP then ran HSE06 on four of the defect's structures and on the perfect cell, with the atoms held. Those are the states that were stable in r²SCAN or might become so, and the hybrid hasn't tested any other charge. The valence-band top is the perfect cell's highest level, moved by r²SCAN's step from its k-point to the true top, and the gap of 1.1 eV is HSE06's by our DFT code. These values leave out spin–orbit coupling, which hardly changes the ground state's gap."], "caution": "Some of these results are doubtful; see the notes after them.", "values": {"host_band_gap_eV": 1.15}, "structure": {"cell": {"a": 8.546, "b": 10.811, "c": 9.982}, "sites": [["Sr", "4c", 0.156, 0.25, 0.0903], ["Sr", "8d", 0.0514, 0.5536, 0.3102], ["Sn", "4c", 0.265, 0.25, 0.5425], ["As", "4c", 0.0205, 0.25, 0.3897], ["As", "4c", 0.1849, 0.25, 0.7879], ["As", "8d", 0.1304, 0.5327, 0.9603]], "relaxed_in": "r²SCAN+rVV10", "starting_structure": "a calculated one from the Alexandria database"}, "ground_state": {"method": "r²SCAN+rVV10", "program": "our DFT code", "energy_above_hull_meV_per_atom": 83, "magnetic_order": "none"}, "notes_on_the_results": {"notes": ["As the Fermi level rises through the gap, the defect's charge seems to go from +2 to 0, then −2. (+2/0) isn't settled, and came out 0.09 eV above the valence-band top and 1.06 eV below the conduction-band bottom. It takes more than one electron at once (negative U), and there the charge +1 lies 0.21 eV higher. (0/−2) isn't settled: at a charge of −1, its hole might trap itself in so polar a crystal, and no distortion that would trap it was calculated. Whatever that state's energy, the charges 0 and −2 cross 0.90 eV above the valence-band top and 0.25 eV below the conduction-band bottom. The charge of 0 may not be stable at all, since the state at a charge of −1 may lie lower.", "Counting from the valence-band top, the study from r²SCAN+rVV10's energies, in the same gap, has (+2/0) at 0.05 eV; (0/−2) unsettled at 0.80 eV.", "At a charge of 0, one As atom nearby moves 2.5 Å, into the empty site, and then has 3 As at 2.40 to 2.57 Å. At a charge of −2, one As atom nearby moves 1.9 Å towards the site, and then has 2 As at 2.48 to 2.52 Å. At a charge of +2, one As atom nearby moves 2.2 Å, into the empty site, and then has 3 As at 2.47 to 2.56 Å.", "That near the valence-band top, and at so high a charge, (+2/0) may not lie in the gap at all, given the error of the correction for the cell's size.", "At a charge of 0 and +2 it has in effect become As on Sn's site beside a vacancy of As. No barrier to that change was calculated, so a plain vacancy may persist, with other levels. Only the nearest neighbours are listed, so longer bonds may be left out.", "The study in r²SCAN has these doubts, which the hybrid hasn't tested. Two or more of the vacancy's holes can bond the anions around it in many ways, and the search began from few of those. In our tests on cations' vacancies a wider one lowered some states by over 1 eV, and changed the stable charges of 25 of 38, mostly by adding a positive one low in the gap. So at the charges that hold that many holes the energy may be too high, and a stable charge or a level may be missing or wrong.", "The remaining notes are on the crystal's structure and ground state.", "At its size, the gap in r²SCAN+rVV10 is typically 20 to 40% too narrow, by our tests, and can be under half the real one."], "on_the_method": {"known_error": "This sort of defect wasn't checked systematically, but donors' levels deeper than 0.1 eV were 0.3 eV from measured ones on average, and anion vacancies' 0.5 eV."}}, "run_times": {"this_property": ["Our DFT code, r²SCAN single point, 2 runs (32 atoms): 9 s (54 k-points) and 12 s (3×3×3 k-mesh) on 16 vCPUs (AMD EPYC).", "Our DFT code, r²SCAN single point with band energies, 4 runs (32 atoms, 36 k-points): from 17 s (bands at 4 k-points) to 43 s (bands at 22 k-points) on 16 vCPUs, summing to 2.0 min.", "Our DFT code, HSE06 single point with band energies (32 atoms, 8 k-points, bands at 5 k-points): 3.9 min on 32 vCPUs (AMD EPYC).", "Our DFT code, r²SCAN DFPT Γ-point phonons, permittivity and Born charges with their ground state (32 atoms, 36 k-points, 288-point k-mesh for the density and further k-points of its own for the field's response): 19 min on 32 vCPUs (Intel Xeon).", "pydefect, finite-size charge corrections, 22 runs: 1 to 3 s each on 4 vCPUs, summing to 44 s.", "Its runs, timed or not, include those on the perfect crystal, and the semilocal search for the defect's structures."]}}